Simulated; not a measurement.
{"formula": "AlSiO3", "space_group": "P-31m", "property": "infrared spectrum", "method": {"name": "r²SCAN, from the harmonic vibrations at Γ and the Born charges", "program": "dft", "known_error": "In our tests of r²SCAN on 200 measured infrared and Raman lines of 41 crystals, half of the frequencies were within 1.6% and nine in ten within 7%, soft ones worst, but no intensity was compared with a measurement."}, "notes": ["By symmetry, the optical modes are 3A1g + 5Eg, seen in Raman spectra alone; 3A2u + 4Eu, seen in infrared spectra alone; and A1u + 2A2g, seen in neither.", "Only a few kinds of bond are examined in naming a mode's motion, so it may also stretch others.", "The lines are at their harmonic, transverse frequencies. Stability away from Γ wasn't calculated. Intensities are areas, averaged over directions and for a mole of the formula as it's written. A relative one has the largest as 100, and is null where symmetry forbids the line. Brackets give the direction of the field that is absorbed. Only the main shares of the kinetic energy are given.", "The remaining notes are on the crystal's structure and ground state.", "The gap in r²SCAN is typically 20 to 30% too narrow, by our tests."], "values": {"infrared_active_lines": 7, "strongest_line_cm-1": 807, "its_intensity_km_per_mol": 1499, "total_intensity_km_per_mol": 4010, "highest_polar_longitudinal_frequency_cm-1": 997, "lines": [{"frequency_cm-1": 275, "symmetry": "A2g", "relative_intensity": null, "raman_active": false, "kinetic_energy": "Al 91%"}, {"frequency_cm-1": 283, "symmetry": "Eg", "relative_intensity": null, "raman_active": true, "kinetic_energy": "O 72%, Si 28%", "motion": "shifts SiO₃ groups"}, {"frequency_cm-1": 381, "symmetry": "Eg", "relative_intensity": null, "raman_active": true, "kinetic_energy": "O 75%, Si 18%", "motion": "turns SiO₃ groups"}, {"frequency_cm-1": 389, "symmetry": "A2u (∥ c)", "relative_intensity": 23, "raman_active": false, "kinetic_energy": "Si 56%, O 43%", "motion": "bends SiO₃ groups"}, {"frequency_cm-1": 390, "symmetry": "Eu (⊥ c)", "relative_intensity": 15, "raman_active": false, "kinetic_energy": "O 90%", "motion": "turns SiO₃ groups"}, {"frequency_cm-1": 458, "symmetry": "Eu (⊥ c)", "relative_intensity": 32, "raman_active": false, "kinetic_energy": "Al 62%, Si 24%", "motion": "stretches Al–O"}, {"frequency_cm-1": 507, "symmetry": "Eg", "relative_intensity": null, "raman_active": true, "kinetic_energy": "Al 58%, O 35%"}, {"frequency_cm-1": 510, "symmetry": "A1g", "relative_intensity": null, "raman_active": true, "kinetic_energy": "O 77%, Si 23%", "motion": "shifts SiO₃ groups"}, {"frequency_cm-1": 529, "symmetry": "A2g", "relative_intensity": null, "raman_active": false, "kinetic_energy": "O 91%", "motion": "turns SiO₃ groups"}, {"frequency_cm-1": 576, "symmetry": "A2u (∥ c)", "relative_intensity": 16, "raman_active": false, "kinetic_energy": "Al 69%, O 22%", "motion": "stretches Al–O"}, {"frequency_cm-1": 578, "symmetry": "Eu (⊥ c)", "relative_intensity": 42, "raman_active": false, "kinetic_energy": "O 87%", "motion": "bends SiO₃ groups"}, {"frequency_cm-1": 585, "symmetry": "A1u", "relative_intensity": null, "raman_active": false, "kinetic_energy": "O 100%", "motion": "turns SiO₃ groups"}, {"frequency_cm-1": 595, "symmetry": "Eg", "relative_intensity": null, "raman_active": true, "kinetic_energy": "O 43%, Al 34%, Si 22%", "motion": "stretches Al–O"}, {"frequency_cm-1": 633, "symmetry": "A1g", "relative_intensity": null, "raman_active": true, "kinetic_energy": "O 51%, Si 49%", "motion": "bends SiO₃ groups"}, {"frequency_cm-1": 770, "symmetry": "A2u (∥ c)", "relative_intensity": 38, "raman_active": false, "kinetic_energy": "O 88%", "motion": "stretches Si–O symmetrically"}, {"frequency_cm-1": 807, "symmetry": "Eu (⊥ c)", "relative_intensity": 100, "raman_active": false, "kinetic_energy": "O 62%, Si 38%", "motion": "stretches Si–O antisymmetrically"}, {"frequency_cm-1": 861, "symmetry": "Eg", "relative_intensity": null, "raman_active": true, "kinetic_energy": "O 74%, Si 26%", "motion": "stretches Si–O antisymmetrically"}, {"frequency_cm-1": 936, "symmetry": "A1g", "relative_intensity": null, "raman_active": true, "kinetic_energy": "O 72%, Si 28%", "motion": "stretches Si–O symmetrically"}]}, "structure": {"cell": {"a": 4.712, "c": 5.587}, "sites": [["Al", "2c", "1/3", "2/3", 0], ["Si", "2e", 0, 0, 0.292], ["O", "6k", 0.33, 0, 0.1871]], "relaxed_in": "r²SCAN", "starting_structure": "a calculated one from the Alexandria database"}, "ground_state": {"method": "r²SCAN", "program": "dft", "energy_above_hull_meV_per_atom": 82, "magnetic_order": "none"}, "notes_on_the_results": {"notes": ["The Born charges, as means over directions and each element's atoms, are 3.03 for Al, 2.71 for Si and −1.91 for O. A line's dipole needn't follow from the mean Born charges, since their principal values run from −2.81 to −1.33 for O."]}, "run_times": {"this_property": ["r²SCAN DFPT Γ-point phonons, permittivity and Born charges with their ground state (10 atoms, 100 k-points, further k-points of its own for the field's response): 13 s on 16 vCPUs (AMD EPYC)."]}}